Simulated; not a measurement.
{"formula": "LaLuO3", "space_group": "R-3c", "property": "Bader charges", "method": {"name": "r²SCAN, with Bader's analysis of the density", "program": "our DFT code", "known_error": "In our tests on over 100 crystals, our DFT code's and VASP's mean charges of an element differed by 0.01 e in the median, and by about 0.3 e at most, in perchlorates, where our DFT code's match a calculation with all the electrons."}, "notes": ["A Bader charge is not an oxidation state: in a salt it's usually smaller, and in an alloy it also counts how the atoms share the space.", "Our own script averages the atoms' charges, and gives any maximum of the density on a bond between two like atoms of a non-metal or metalloid to those atoms.", "The remaining notes are on the crystal's structure and ground state.", "The gap in r²SCAN is typically 20 to 30% too narrow, by our tests."], "caution": "The crystal's structure or ground state is in some doubt; see the notes after the results.", "values": {"mean_charges_e": {"La": 2.1, "Lu": 2.16, "O": -1.42}, "mean_basin_volumes_Å3": {"La": 19.4, "Lu": 11.4, "O": 14.3}}, "structure": {"cell": {"a": 5.962, "c": 14.367}, "sites": [["La", "6a", 0, 0, 0.25], ["Lu", "6b", 0, 0, 0], ["O", "18e", 0.3905, 0, 0.25]], "relaxed_in": "r²SCAN", "starting_structure": "a calculated one from the Open Quantum Materials Database"}, "ground_state": {"method": "r²SCAN", "program": "our DFT code", "energy_above_hull_meV_per_atom": 45, "magnetic_order": "none"}, "notes_on_the_results": {"notes": ["The remaining notes are on the crystal's structure and ground state.", "The crystal lies 45 meV per atom above another structure of this formula, one from the Materials Project in space group Pnma."]}, "run_times": {"this_property": ["Our DFT code, r²SCAN single point with Bader charges (10 atoms, 7×7×7 k-mesh): 13 s on 4 vCPUs (AMD EPYC)."]}}